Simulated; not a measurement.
{"property": "core-level binding energies and their shifts (XPS)", "surface": "bare Pt(111)", "species": "AlEt3 (triethylaluminium), after a reaction on the surface. It is split into C2H5Al (bonded to the surface's Pt) and 2 × C2H5 (bonded to the surface's Pt). Within the adsorbate 2 Al–C bonds opened.", "structure_from": "r²SCAN+rVV10 in our DFT code relaxed it, after a search with a learned potential. That search was for the whole adsorbate and met this product on the way, so other products may lie lower, and the barrier to it wasn't calculated. In that functional it lies at -4.62 eV from the clean slab and the free adsorbate.", "series": ["Core levels of the products of the adsorption of compounds of Al on bare Pt(111), changing the ligands", "Core levels of the products of the adsorption of AlEt3 on the close-packed faces of bare metals, changing the metal"], "slab": "The slab was cut from the bulk crystal, with 4 atomic layers. The lowest 2 are held at the bulk's places. Here its cell has 64 Pt, Al, 6 C and 15 H in all, on 1.07 nm², which makes 0.94 of the added species per nm².", "definition": "A binding energy is the energy that takes one electron out of that atom's core shell, with the other electrons relaxed and the nuclei held, as in the main line of an X-ray photoelectron spectrum (XPS). It counts from the Fermi level. For a shift from a gas, the clean face's work function is added. A shift is this line less the other, so that a positive one is a higher binding energy. Its initial-state part is the change in the depth of the shell's Kohn–Sham level without a hole, and its final-state part is the rest, which is negative where the hole is better screened. Satellites, multiplets and vibrations are left out.", "method": "Plane-wave PAW DFT in VASP 6.6.1, in r²SCAN, RPBE and PBEsol, all on that one structure, with a cutoff of 450 eV, real-space projectors, Gaussian smearing of 0.15 eV, a Γ-centred 3×3 mesh, and the Coulomb kernel cut off across the vacuum. The PAW files are Pt, Al_GW, C and H. Each energy is the difference of two self-consistent total energies, with and without the hole (ΔSCF). The hole is spherical and has no spin, and the rest of the core is frozen. The runs have no spin. The electron goes to the Fermi level. Our own classical correction, for a charge and its mirror image with the calculated dipole, takes out the repulsion of the hole's periodic images. Charges are Bader's, from critic2, and count the hole's own. They're only a rough guide to a shift, since a hole makes its atom's basin swell, and the border between two atoms of one element moves easily. So a species' gain of Bader electrons overstates what the hole draws from the slab, most of all where its atom is bonded to the surface. A bond here is a distance within about 0.4 Å of the sum of two covalent radii. For H that is 0.3 Å, so a line's fragment may be named without an H that bridges to the surface.", "scale": "The calculation gives only differences, so each functional is made to match one measured line of each element, which no shift depends on: Al 2p3/2 at 72.7 eV from the Fermi level in aluminium (as given by Preobrajenski et al., 2021); C 1s at 290.84 eV in CH4 gas (as given by Wang and Chong, 2025); Pt 4f7/2 at 71.07 eV from the Fermi level in platinum (as given by NIST Technical Note 1289).", "known_errors": "Our lab check was on faces of metals, clean and with atoms or small molecules. r²SCAN missed 19 measured shifts of the substrate's own top atoms by 0.07 eV on average, or 20% of their mean size (RPBE by 0.06 eV and PBEsol by 0.06 eV), and by 0.1 at most, and had the right sign in 15 of the 15 of 0.2 eV or more. It missed 34 binding energies by 0.20 eV on average, or 0.05% (RPBE by 0.26 eV and PBEsol by 0.27 eV), and by 0.7 at most. In a change of those from one species or surface to another it missed by 0.29 eV, or 23% of the changes' mean size. That met our own marks. It had no case like this one, with such a species on this sort of substrate, so these values' errors may be larger. The scale of Al is set in a metallic crystal, and carries over to other materials less well. On such scales r²SCAN's binding energies of gases were off from measurements by -0.1 to +0.1 eV for Sn, -1.2 to -0.3 eV for Ti, -1.1 to -0.3 eV for Cr, +0.3 to +0.4 eV for Fe and +0.2 to +0.9 eV for Co (at most 0.3%), and no other element was tested. A distance between such a line and another element's has that error too, and shifts between like compounds should be surer. On the molecules by which we chose the PAW files, r²SCAN's shifts differed on average from those of all-electron PySCF, whose whole core relaxes, by 0.15 eV for Al (6%; 6 molecules; 0.09 eV in the final-state part alone), 0.05 eV for C (1%; 10 molecules; 0.03 eV in the final-state part alone) and 0.03 eV for Pt (2%; 3 molecules; 0.05 eV in the final-state part alone). In tests on Al, Cu or Ru, a line moved by 0.02 eV on average and 0.07 at most with the holes twice as far apart, at the same coverage (6 holes, in PBEsol); by 0.01 eV on average and 0.02 at most with a finer k-mesh (6 holes, in PBEsol); by 0.04 eV on average and 0.14 at most with a cutoff of 600 eV and exact projectors (6 holes, in r²SCAN). At the top of a tall species the holes' distance moved one by 0.11 eV. No thicker slab of a metal was tested. No shift of a surface species from a free molecule was checked against measurements, and such a one also has the error of the face's vacuum level. The lines are for this coverage, and include the field of the species in the other cells. In three PBEsol tests outside metals, a quarter of the coverage moved a line by 0.14 to 0.37 eV, or 14 to 27% of the species' change to the vacuum level. A line also depends on its structure: bonds 0.02 Å shorter moved one molecule's Hf 4f by 0.22 eV.", "substrate": {"about": "Its own lines are of a hole in a supercell of 64 atoms of the bulk crystal, at the slab's calculated lattice. The scales' crystals have lattices of their own, so even a pure metal's line can differ a little from the one that sets its scale.", "binding_energy_eV": {"Pt 4f7/2": {"r²SCAN": 71.06, "RPBE": 71.06, "PBEsol": 71.06}}, "clean_face's_work_function_eV": {"r²SCAN": 5.79, "RPBE": 5.53, "PBEsol": 5.84}, "work_function_with_the_species_in_r²SCAN_eV": 4.69}, "lines": [{"line": "Al 2p3/2", "atom": "Al1", "which_is": "Al in C2H5Al, bonded to C, and to 3 Pt of the surface", "atoms_like_it_with_itself": 1, "bond_lengths_ang": {"C": [1.96], "surface Pt": [2.41, 2.44, 2.45]}, "height_over_the_clean_face's_outermost_heavy_atom_ang": 1.8, "binding_energy_eV": {"r²SCAN": 72.28, "RPBE": 72.36, "PBEsol": 72.34}, "shifts": [{"from": "free AlEt3's Al bonded to 3 C", "eV": {"r²SCAN": -0.84, "RPBE": -0.96, "PBEsol": -0.7}, "initial-state_part_in_r²SCAN_eV": 2.16, "final-state_part_in_r²SCAN_eV": -3.0}], "in_r²SCAN": {"bader_charge_without_and_with_the_hole_e": [2.1, 1.55], "species'_gain_of_bader_electrons_with_the_hole": 1.4, "correction_for_the_hole's_images_already_included_eV": -0.01}}, {"line": "C 1s", "atom": "C2", "which_is": "C in C2H5, bonded to 2 H and C, and to Pt of the surface", "atoms_like_it_with_itself": 2, "bond_lengths_ang": {"H": [1.09, 1.09], "C": [1.51], "surface Pt": [2.07]}, "height_over_the_clean_face's_outermost_heavy_atom_ang": 2.3, "binding_energy_eV": {"r²SCAN": 283.25, "RPBE": 283.31, "PBEsol": 283.35}, "shifts": [{"from": "free AlEt3's C bonded to 2 H, C and Al", "eV": {"r²SCAN": -0.33, "RPBE": -0.49, "PBEsol": -0.29}, "initial-state_part_in_r²SCAN_eV": 2.52, "final-state_part_in_r²SCAN_eV": -2.85}], "in_r²SCAN": {"bader_charge_without_and_with_the_hole_e": [-0.04, -1.03], "species'_gain_of_bader_electrons_with_the_hole": 0.82, "correction_for_the_hole's_images_already_included_eV": -0.01}}, {"line": "C 1s", "atom": "C3", "which_is": "C in C2H5Al, bonded to 2 H, C and Al", "atoms_like_it_with_itself": 1, "bond_lengths_ang": {"H": [1.09, 1.09], "C": [1.54], "Al": [1.96]}, "height_over_the_clean_face's_outermost_heavy_atom_ang": 3.8, "binding_energy_eV": {"r²SCAN": 283.32, "RPBE": 283.43, "PBEsol": 283.45}, "shifts": [{"from": "free AlEt3's C bonded to 2 H, C and Al", "eV": {"r²SCAN": -0.25, "RPBE": -0.37, "PBEsol": -0.19}, "initial-state_part_in_r²SCAN_eV": 1.68, "final-state_part_in_r²SCAN_eV": -1.93}], "in_r²SCAN": {"bader_charge_without_and_with_the_hole_e": [-0.7, -1.32], "species'_gain_of_bader_electrons_with_the_hole": 0.6, "correction_for_the_hole's_images_already_included_eV": -0.14}}, {"line": "C 1s", "atom": "C4", "which_is": "C in C2H5, bonded to 3 H and C", "atoms_like_it_with_itself": 2, "bond_lengths_ang": {"H": [1.09, 1.1, 1.1], "C": [1.51]}, "height_over_the_clean_face's_outermost_heavy_atom_ang": 2.9, "binding_energy_eV": {"r²SCAN": 283.63, "RPBE": 283.7, "PBEsol": 283.62}, "shifts": [{"from": "free AlEt3's C bonded to 3 H and C", "eV": {"r²SCAN": -0.93, "RPBE": -1.07, "PBEsol": -0.91}, "initial-state_part_in_r²SCAN_eV": 1.31, "final-state_part_in_r²SCAN_eV": -2.24}], "in_r²SCAN": {"bader_charge_without_and_with_the_hole_e": [-0.02, -1.12], "species'_gain_of_bader_electrons_with_the_hole": 0.53, "correction_for_the_hole's_images_already_included_eV": -0.05}}, {"line": "C 1s", "atom": "C5", "which_is": "C in C2H5Al, bonded to 3 H and C", "atoms_like_it_with_itself": 1, "bond_lengths_ang": {"H": [1.09, 1.09, 1.09], "C": [1.54]}, "height_over_the_clean_face's_outermost_heavy_atom_ang": 4.1, "doubt": "The hole draws much of an electron from the slab, although it lies over 4 Å above the surface. That state may be weak in a spectrum, whose main line would then lie higher.", "binding_energy_eV": {"r²SCAN": 284.33, "RPBE": 284.43, "PBEsol": 284.34}, "shifts": [{"from": "free AlEt3's C bonded to 3 H and C", "eV": {"r²SCAN": -0.23, "RPBE": -0.34, "PBEsol": -0.19}, "initial-state_part_in_r²SCAN_eV": 1.38, "final-state_part_in_r²SCAN_eV": -1.61}], "in_r²SCAN": {"bader_charge_without_and_with_the_hole_e": [0.01, -1.09], "species'_gain_of_bader_electrons_with_the_hole": 0.51, "correction_for_the_hole's_images_already_included_eV": -0.2}}, {"line": "Pt 4f7/2", "atom": "Pt6", "which_is": "surface Pt bonded to 9 Pt, and to Al of the species", "atoms_like_it_with_itself": 3, "bond_lengths_ang": {"Pt": "2.73 to 2.88", "species Al": [2.44]}, "height_over_the_clean_face's_outermost_heavy_atom_ang": 0.0, "binding_energy_eV": {"r²SCAN": 71.12, "RPBE": 71.07, "PBEsol": 71.05}, "shifts": [{"from": "the substrate's own line", "eV": {"r²SCAN": 0.06, "RPBE": 0.01, "PBEsol": -0.01}, "initial-state_part_in_r²SCAN_eV": -0.28, "final-state_part_in_r²SCAN_eV": 0.34}], "in_r²SCAN": {"bader_charge_without_and_with_the_hole_e": [-0.45, -0.32], "correction_for_the_hole's_images_already_included_eV": 0.0}}, {"line": "Pt 4f7/2", "atom": "Pt7", "which_is": "surface Pt bonded to 9 Pt, and to C of the species", "atoms_like_it_with_itself": 2, "bond_lengths_ang": {"Pt": "2.77 to 2.96", "species C": [2.07]}, "height_over_the_clean_face's_outermost_heavy_atom_ang": 0.2, "binding_energy_eV": {"r²SCAN": 71.53, "RPBE": 71.44, "PBEsol": 71.41}, "shifts": [{"from": "the substrate's own line", "eV": {"r²SCAN": 0.47, "RPBE": 0.38, "PBEsol": 0.35}, "initial-state_part_in_r²SCAN_eV": -0.01, "final-state_part_in_r²SCAN_eV": 0.48}], "in_r²SCAN": {"bader_charge_without_and_with_the_hole_e": [0.06, 0.09], "correction_for_the_hole's_images_already_included_eV": 0.0}}], "agreement_of_the_functionals": {"shifts_whose_sign_they_agree_on": 6, "shifts_whose_sign_they_disagree_on": 0, "other_shifts_within_0.1_eV_of_zero_in_one_or_more": 1, "their_mean_span": "0.16 eV, or 36% of the shifts' mean size"}, "clean_face's_top_atoms'_binding_energies_in_r²SCAN_eV": ["Pt bonded to 9 Pt, 0.0 Å deep: 70.72", "Pt bonded to 12 Pt, 2.3 Å deep: 71.01"], "structure": {"about": "In Å, with z along the outward normal. The atoms with lines are numbered, and the rest of the species and the slab's nearest atoms follow.", "cell_ang": [[11.102, 0.0, 0.0], [-5.551, 9.615, 0.0], [0.0, 0.0, 22.0]], "atoms": ["Al1 0.00 0.00 0.00", "C2 1.35 4.15 0.45", "C3 -0.15 -0.25 1.93", "C4 2.51 4.89 1.07", "C5 -0.93 -1.54 2.23", "Pt6 -1.46 -0.76 -1.80", "Pt7 -2.84 1.68 -1.60", "H 2.54 5.94 0.76", "H 2.40 4.87 2.17", "H 3.47 4.43 0.83", "H 1.33 3.10 0.75", "H 0.39 4.61 0.70", "H -0.47 -2.41 1.77", "H -0.99 -1.73 3.31", "H -1.95 -1.48 1.85", "H -0.63 0.62 2.39", "H 0.86 -0.30 2.35", "C -2.35 2.82 1.17", "C -3.09 1.71 0.46", "H -1.27 2.78 1.01", "H -2.70 3.81 0.85", "H -2.54 2.74 2.25", "H -4.17 1.78 0.62", "H -2.77 0.72 0.80", "Pt 1.37 4.09 -1.62", "Pt 1.42 -0.77 -1.79", "Pt -0.03 1.70 -1.76", "Pt -2.80 -3.14 -1.86", "Pt -4.20 -0.73 -1.85", "Pt -5.59 1.67 -1.86", "Pt -4.20 4.08 -1.85", "Pt -2.80 0.09 -4.09", "Pt -1.41 -5.54 -1.85", "Pt -0.03 -3.15 -1.84", "Pt -1.42 4.08 -1.85", "Pt -1.42 -2.33 -4.13", "Pt -0.03 0.08 -4.09", "Pt -1.44 2.45 -4.07", "Pt -4.18 2.46 -4.10", "Pt -5.59 -3.13 -1.85", "Pt -8.35 1.67 -1.84"]}, "run_times": ["the ground state of a slab in VASP, in PBEsol and then RPBE and then r²SCAN (86 atoms): 1,639 s on 16 vCPUs (Intel Xeon).", "a core hole of a slab in VASP, in PBEsol and then RPBE and then r²SCAN, 7 runs (86 atoms): 1,638 to 2,780 s each on 16 vCPUs (AMD EPYC, Intel Xeon)."]}